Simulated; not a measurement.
{"series": "A molecule breaks one of a surface atom's bonds (the proton's relay: none; the surface: Si₀.₅Ge₀.₅(100)-(2×1), with one F on each dimer atom; the site: 1; the bond: to *Ge (a back bond); the atom's end groups: F₃; the atom's bonds to the solid: 1; the earlier steps: 2 × F₂)", "what_changes": "the etchant", "about": "These values are gathered from the members' own records, and the series may have further members that aren't given here. A pair of members is compared in the methods that have both. The methods disagree on it if two put it in opposite orders, each by more than any stated margin, and it's otherwise too close to tell if one is within that margin. Signs are counted likewise. A percentage is null where the mean size is within the margin. Agreement between methods doesn't show that they're right.", "quantities": [{"quantity": "the reaction energy, in eV", "methods_and_checks": ["Plane-wave PAW DFT on slabs in the DFT code, with no zero-point terms. A learned potential proposed the structures, r²SCAN+rVV10 converged them, and any other method is a single point on those. Where 17 saddles from the same search were set against experiments, mostly for small molecules on silicon and metals, r²SCAN+rVV10's energy from the gas was off by 0.38 eV on average (70% of their mean size), and too low in 16. Against seven measured activation energies of eliminations from silanes, halodisilanes and germanes in the gas, r²SCAN+rVV10 with zero-point terms was off by 0.18 eV on average (8%), and missed our mark on the changes between like reactions (0.28 eV off, or about 100% of their mean size). On those molecules ωB97M-V (7%) and CCSD(T) (5%) met our marks. The highest step of one atom's removal didn't predict the measured activation energies of eight whole etches of Si and SiO₂, and missed our mark. Three of those, all by halogens or their atoms, had a stage for which no path to a stable product was found, and the other five were off by 0.8 eV on average (about 80%). RPBE has no dispersion term, so can put a state that dispersion binds, as it does a large adsorbed molecule, far too high. The methods' agreement is therefore also counted without it."], "members": [{"member": "F₂", "note": "Its own record lists a doubt. A search for the etchant's first reaction there has a record of its own. Earlier steps left its group in a pit, and the value includes the relief of any strain there.", "r²SCAN+rVV10": -5.24, "HSE06-D3(BJ)": -5.16, "rev-vdW-DF2": -5.06, "RPBE": -5.65, "ωB97M-V": -5.21}, {"member": "HF", "note": "Its own record lists a doubt. Earlier steps left its group in a pit, and the value includes the relief of any strain there.", "r²SCAN+rVV10": 0.44, "HSE06-D3(BJ)": 0.4, "rev-vdW-DF2": 0.44, "RPBE": -0.38, "ωB97M-V": 0.47}], "agreement": {"margin": 0.03, "all methods but RPBE": {"on_each_member's_sign": {"agree": 2, "disagree": 0}, "on_each_pair's_order": {"agree": 1, "disagree": 0}}, "all methods": {"on_each_member's_sign": {"agree": 1, "disagree": 1}, "on_each_pair's_order": {"agree": 1, "disagree": 0}}, "HSE06-D3(BJ) against r²SCAN+rVV10": {"on_each_member's_sign": {"agree": 2, "disagree": 0}, "on_each_pair's_order": {"agree": 1, "disagree": 0}, "mean_difference": 0.02, "mean_absolute_difference_as_percent_of_the_mean_size": 2.1, "mean_absolute_difference_in_changes_between_members_as_percent_of_their_mean_size": 2.1}, "rev-vdW-DF2 against r²SCAN+rVV10": {"on_each_member's_sign": {"agree": 2, "disagree": 0}, "on_each_pair's_order": {"agree": 1, "disagree": 0}, "mean_difference": 0.09, "mean_absolute_difference_as_percent_of_the_mean_size": 3.2, "mean_absolute_difference_in_changes_between_members_as_percent_of_their_mean_size": 3.2}, "ωB97M-V against r²SCAN+rVV10": {"on_each_member's_sign": {"agree": 2, "disagree": 0}, "on_each_pair's_order": {"agree": 1, "disagree": 0}, "mean_difference": 0.03, "mean_absolute_difference_as_percent_of_the_mean_size": 1.1, "mean_absolute_difference_in_changes_between_members_as_percent_of_their_mean_size": 0.0}, "RPBE against r²SCAN+rVV10": {"on_each_member's_sign": {"agree": 1, "disagree": 1}, "on_each_pair's_order": {"agree": 1, "disagree": 0}, "mean_difference": -0.615, "mean_absolute_difference_as_percent_of_the_mean_size": 21.7, "mean_absolute_difference_in_changes_between_members_as_percent_of_their_mean_size": 7.2}}}]}